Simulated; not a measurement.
{"formula": "C7H7IO3", "space_group": "P2_1/c", "property": "relaxed structure and formation energy", "method": {"name": "r²SCAN+rVV10", "program": "dft", "known_error": "On molecular and organic crystals with hydrogen in our tests, none with a Hubbard U, it put 14 formation energies 0.1 eV per atom below their measured enthalpies, and made volumes 5% too small, on average. Its competing phases and elements may have used any of our builds. Put on one zero, their energies agreed within 0.13 meV per atom in nine of ten, but about one magnetic run in fifty ended in another state."}, "notes": ["The values with spin–orbit coupling rest on a further run, with no atom moved. All the others leave it out.", "The hull is built from a list of measured and predicted phases of these elements, in the same method. Most of those were relaxed by a learned potential and then loosely by DFT, which in a few left the potential's cell as it was.", "The formation energy leaves out zero-point energy, which matters with so much hydrogen.", "The cohesive energy is relative to free atoms, and not to free molecules.", "An organic compound can lie far above the hull and still keep, since its bonds change only over high barriers.", "The groups are judged by their atoms' distances, and leave out bonds to metals.", "A label such as C1 counts that element's sites, in the structure's order.", "The formation energy is relative to graphite, H₂ molecules, O₂ molecules and solid I₂.", "Our list of phases has no other structure of this formula, so none was compared.", "In a crystal of molecules, the gap in r²SCAN+rVV10 was typically 35 to 45% narrower than by G₀W₀ in our tests.", "With spin–orbit coupling a gap in r²SCAN+rVV10 is usually too narrow, so it needn't be nearer the real one than the gap without."], "caution": "Some of these results are doubtful; see the notes after them.", "structure": {"cell": {"a": 5.881, "b": 15.102, "c": 8.717, "beta": 106.37}, "sites": [["C", "4e", 0.0754, 0.1223, 0.0213], ["C", "4e", 0.0882, 0.2159, 0.8028], ["C", "4e", 0.1116, 0.1054, 0.6527], ["C", "4e", 0.1452, 0.5974, 0.8418], ["C", "4e", 0.1564, 0.671, 0.7214], ["C", "4e", 0.2394, 0.1512, 0.9271], ["C", "4e", 0.2741, 0.0749, 0.8151], ["H", "4e", 0.0987, 0.2141, 0.332], ["H", "4e", 0.1526, 0.0778, 0.5484], ["H", "4e", 0.1919, 0.5327, 0.805], ["H", "4e", 0.2265, 0.0098, 0.8504], ["H", "4e", 0.3106, 0.7138, 0.7574], ["H", "4e", 0.4052, 0.1772, 1.0034], ["H", "4e", 0.4576, 0.073, 0.8116], ["O", "4e", 0.1204, 0.0907, 0.1535], ["O", "4e", 0.1523, 0.6339, 0.5676], ["O", "4e", 0.148, 0.1998, 0.6584], ["I", "4e", 0.3963, 0.6194, 0.0728]], "relaxed_in": "r²SCAN+rVV10", "before_relaxation": {"source": "a measured one from the Crystallography Open Database", "space_group": "P2_1/c", "cell": {"a": 5.99, "b": 15.531, "c": 8.847, "beta": 106.93}, "sites": [["C", "4e", 0.0852, 0.1224, 0.0257], ["C", "4e", 0.0983, 0.2124, 0.8093], ["C", "4e", 0.1197, 0.1048, 0.6606], ["C", "4e", 0.134, 0.5979, 0.8347], ["C", "4e", 0.1421, 0.67, 0.716], ["C", "4e", 0.2448, 0.1497, 0.9326], ["C", "4e", 0.278, 0.0753, 0.823], ["H", "4e", 0.1075, 0.229, 0.3415], ["H", "4e", 0.15, 0.0771, 0.5728], ["H", "4e", 0.1788, 0.5369, 0.7985], ["H", "4e", 0.2275, 0.0217, 0.8534], ["H", "4e", 0.2674, 0.709, 0.7563], ["H", "4e", 0.3876, 0.1737, 0.9956], ["H", "4e", 0.4361, 0.0706, 0.823], ["O", "4e", 0.1268, 0.0923, 0.1547], ["O", "4e", 0.1408, 0.6338, 0.565], ["O", "4e", 0.156, 0.1964, 0.6664], ["I", "4e", 0.3795, 0.62, 0.0635]]}}, "values": {"formation_energy_eV_per_atom": -0.31, "energy_above_hull_meV_per_atom": 254, "cohesive_energy_eV_per_atom": 4.77, "band_gap_eV": 4.23, "gap_is_direct": true, "least_direct_gap_eV": 4.23, "density_g_per_cm3": 2.38, "volume_Å3_per_atom": 10.32, "magnetic_order": "none", "formation_energy_with_spin_orbit_eV_per_atom": -0.309, "band_gap_with_spin_orbit_eV": 4.1, "least_direct_gap_with_spin_orbit_eV": 4.1, "covalent_groups_of_non_metals_per_formula_unit": {"C7H7IO3": 1}, "dimensions_of_bonding": 0, "is_polar": false, "nearest_neighbours_Å": {"C–H": 1.08, "C–O": 1.21, "C–I": 2.16}, "neighbours": {"C1": "2 O at 1.21 and 1.36 Å (121° apart) and 1 C at 1.50 Å", "C2, C3 and C5": "1 H at 1.08 to 1.09 Å, 1 O at 1.42 to 1.45 Å and 2 C at 1.53 to 1.55 Å", "C4": "1 H at 1.09 Å, 2 C at 1.53 and 1.54 Å (C–C–C 101°) and 1 I at 2.16 Å", "C6": "1 H at 1.09 Å and 3 C (1 at 1.50, 1 at 1.54 and 1 at 1.56 Å)", "C7": "2 H at 1.09 Å (109° apart) and 2 C at 1.54 and 1.56 Å (C–C–C 101°)", "H1, H2, H3, H4, H5, H6 and H7": "1 C at 1.08 to 1.09 Å", "O1": "1 C at 1.21 Å", "O2 and O3": "2 C at 1.36 to 1.45 Å (97 to 110° apart)", "I": "1 C at 2.16 Å"}, "lowest_mixture_of_other_formulas": [{"formula": "(H3O)I·2H2O", "space_group": "Cc", "share_of_atoms": 0.611, "formation_energy_eV_per_atom": -0.923, "structure_is_by_analogy": true}, {"formula": "C", "share_of_atoms": 0.389}], "energy_above_that_mixture_meV_per_atom": 254}, "measured": ["Measured at 295 K: a = 5.990 Å, b = 15.531 Å, c = 8.847 Å and β = 106.93° (Smith et al., Acta Crystallographica E, 2001; COD 2200478). The relaxed volume is 5.7% smaller. In the measured cell, the relaxed fractional coordinates put every atom but H within 0.11 Å of its measured place, and every H within 0.27 Å. A measured place of H is often rough, above all where it was found with X-rays, which hardly see H and put it too near the atom that it is bonded to."], "notes_on_the_results": {"notes": ["DFT reaches this structure both by itself and after a learned potential has taken the relaxation's first steps. No distortion of lower symmetry was looked for, except any that an order of spins or orbitals brings, so the crystal may be unstable against one.", "Its volume ends 6% smaller than in the measured structure from which it began. The calculation leaves out thermal and zero-point expansion.", "The strongest bonds, judged by their lengths, form separate C₇H₇O₃I groups, and the shortest contact between those is H–O at 2.25 Å. Between atoms other than H it is C–O at 2.92 Å.", "No moments survive from a start with parallel spins.", "The band gap is direct, at a point near k = (0.04, 0, 0.4). The valence bands are as high at the zone-boundary point k = (0, 0.5, 0.5), to within 0.01 eV. Here k is in the reciprocal axes of the conventional cell.", "Its band edges weren't searched for again with spin–orbit coupling, so its gap with that may be too wide."]}, "run_times": {"relaxation_and_ground_state": ["The learned potential PET-MAD, first guess at the structure, which DFT may not use (72 atoms): 39 s on 4 vCPUs (AMD EPYC).", "r²SCAN+rVV10 single point, 3 runs (72 atoms): from 11 s (10 k-points) to 51 s (12 k-points, spin-polarised) on 16 vCPUs, summing to 82 s.", "r²SCAN+rVV10 relaxation, 4 runs (72 atoms): from 17 s (10 k-points, 8 steps) to 57 s (12 k-points, 14 steps) on 16 vCPUs, summing to 2.3 min.", "r²SCAN+rVV10 single point with band energies, 3 runs (72 atoms, 12 k-points): from 8 s (bands at 10 k-points) to 31 s (bands at 49 k-points) on 16 vCPUs (AMD EPYC), summing to 51 s.", "r²SCAN+rVV10+SOC single point with band energies (72 atoms, 10 k-points, bands at 16 k-points): 42 s on 16 vCPUs (Intel Xeon).", "Together these used 86 vCPU-minutes."]}}